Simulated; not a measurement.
{"formula": "Bi2O3", "space_group": "Pccn", "property": "surface energy and band edges", "of": {"face": "(0 1 0)", "termination": "O, with Bi at 0.87 Å beneath it as cut"}, "method": {"name": "r²SCAN on a slab, with HSE06 for the band edges that are marked so", "program": "dft", "known_error": "In our tests on ten faces, ionisation energies were on average 0.4 eV off in HSE06 and 0.8 in r²SCAN, and up to 1.1 and 1.7 too low (MgO), and seven faces' affinities 0.3 and 0.4 eV off on average, and up to 0.9 and 1.2; the surface energy is untested."}, "notes": ["Those differ slightly, which adds to the error of any difference between the runs, and can by itself fail a check.", "The cut breaks 14.0 Bi–O (2.48 Å) bonds per nm², for the two new faces together.", "The slab is bare and stoichiometric. A learned potential (PET-OMat) chose its cut and starting positions, from which r²SCAN relaxed it, with its middle held. A reconstruction may have been missed."], "values": {"surface_energy_J_per_m2": 0.49, "ionisation_energy_eV": 6.72, "electron_affinity_eV": 4.02, "ionisation_energy_hse06_eV": 7.17, "electron_affinity_hse06_eV": 3.9, "gap_at_face_eV": 2.7, "tensile_surface_stress_averaged_over_directions_N_per_m": 0.1, "outer_atoms_move_out_from_slab_middle_A": {"O": 0.0}}, "structure": {"cell": {"a": 5.118, "b": 12.689, "c": 5.602}, "sites": [["Bi", "8e", 0.0418, 0.1261, 0.1823], ["O", "4c", 0.25, 0.25, 0.4902], ["O", "8e", 0.1256, 0.0575, 0.8343]], "relaxed_in": "r²SCAN", "starting_structure": "a measured one from the Crystallography Open Database", "slab": {"atoms": 40, "thickness_A": 25.4, "surface_cell": {"a": 5.12, "b": 5.6, "gamma": 90.0}}}, "ground_state": {"method": "r²SCAN", "program": "dft", "energy_above_hull_meV_per_atom": 0, "magnetic_order": "none"}, "notes_on_the_results": {"notes": ["The values leave out spin–orbit coupling, which takes the crystal's gap from 2.70 to 2.61 eV, and can move both band edges.", "The remaining notes are on the crystal's structure and ground state.", "Without spin–orbit coupling, a wide gap in r²SCAN of an oxide of Bi is typically within about 10% of the measured edge of absorption."]}, "run_times": {"this_property": ["The learned potential PET-OMat, first guess at the structure, which DFT may not use (20 atoms): 9 s on 4 vCPUs (AMD EPYC).", "The learned potential PET-OMat, screening and relaxations of candidate slabs, 3 runs (at most 128 atoms): from 48 s (1 face) to 13 min (14 faces) on 16 vCPUs (AMD EPYC), summing to 16 min.", "r²SCAN relaxation in a fixed cell, 6 runs (cell with vacuum): from 6 s (20 atoms, 12 k-points, 5 steps) to 64 s (100 atoms, 6 k-points, 5 steps) on 16 vCPUs, summing to 2.9 min.", "r²SCAN single point, 5 runs (cell with vacuum): from 14 s (40 atoms, 16 k-points) to 57 s (100 atoms, 8 k-points) on 16 vCPUs, summing to 2.3 min.", "r²SCAN single point, 7 runs: from 11 s (20 atoms, 9 k-points, cell with vacuum) to 31 s (60 atoms, 3 k-points, cell with vacuum) on 4 vCPUs (AMD EPYC), summing to 2.1 min.", "r²SCAN single point with band energies, 3 runs (cell with vacuum): from 49 s (40 atoms, 16 k-points, bands at 28 k-points) to 2.2 min (100 atoms, 8 k-points, bands at 18 k-points) on 16 vCPUs, summing to 4.6 min.", "r²SCAN single point with band energies, 2 runs (20 atoms, 24 k-points, bands at 1 k-point): 12 to 13 s each on 4 vCPUs (AMD EPYC).", "HSE06 single point (20 atoms, 24 k-points): 26 s on 16 vCPUs (Intel Xeon).", "HSE06 single point, 3 runs (cell with vacuum): from 75 s (20 atoms, 9 k-points) to 57 min (60 atoms, 3 k-points) on 16 vCPUs, summing to 63 min.", "Together these used 24 vCPU-hours.", "These runs were for 3 cuts of its faces together."]}}